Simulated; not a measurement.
{"formula": "La2Ni2Ga3Sn", "space_group": "Cmmm", "property": "Bader charges", "method": {"name": "r²SCAN, with Bader's analysis of the density", "program": "our DFT code", "known_error": "In our tests on over 100 crystals, our DFT code's and VASP's mean charges of an element differed by 0.01 e in the median, and by about 0.3 e at most, in perchlorates, where our DFT code's match a calculation with all the electrons."}, "notes": ["Sites are numbered by element in the order of the structure's list, and are given only where an element's atoms differ by 0.05 e or more.", "A Bader charge is not an oxidation state: in a salt it's usually smaller, and in an alloy it also counts how the atoms share the space.", "Our own script averages the atoms' charges, and gives any maximum of the density on a bond between two like atoms of a non-metal or metalloid to those atoms.", "Electrons between the atoms, as in an electride, count as an atom's unless the density has a maximum there.", "The values leave out spin–orbit coupling."], "values": {"mean_charges_e": {"La": 1.49, "Ni": -0.62, "Ga": -0.5, "Sn": -0.23}, "charges_of_unlike_sites_e": {"Ga1": -0.13, "Ga2": -0.69}, "mean_basin_volumes_Å3": {"La": 22.8, "Ni": 16.3, "Ga": 21.6, "Sn": 22.6}}, "structure": {"cell": {"a": 4.356, "b": 17.786, "c": 4.27}, "sites": [["La", "4i", 0, 0.3557, 0], ["Ni", "4j", 0, 0.0746, 0.5], ["Ga", "2a", 0, 0, 0], ["Ga", "4j", 0, 0.2099, 0.5], ["Sn", "2c", 0.5, 0, 0.5]], "relaxed_in": "r²SCAN", "starting_structure": "a calculated one, made by putting other elements into a structure from the Materials Project or the Crystallography Open Database and relaxing it with the learned potential PET-OMat"}, "ground_state": {"method": "r²SCAN", "program": "our DFT code", "energy_above_hull_meV_per_atom": 37, "magnetic_order": "none"}, "run_times": {"this_property": ["Our DFT code, r²SCAN single point with Bader charges (8 atoms, 512 k-points): 30 s on 4 vCPUs (AMD EPYC)."]}}